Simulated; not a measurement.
{"formula": "Rb3SrZn2F9", "space_group": "P-3m1", "property": "orbital make-up of the electronic states", "method": {"name": "r²SCAN, with Löwdin's projections of the states", "program": "our DFT code", "known_error": "In our tests on 61 crystals, our DFT code and VASP agreed within 0.05 eV on a centre and 1 point on a share nine times in ten, but another choice of orbitals often changes a share by 10 to 60% of itself, and typically moves a centre by 0.1 eV, or by 0.3 for an early metal's d and 0.7 for a metal's p."}, "notes": ["Our DFT code projects the states on free atoms' orbitals, made orthogonal by Löwdin's method, and our own script averages over energy, so counts and shares are approximate.", "A shell's centre is the mean energy of the middle 80% of its filled states, over all its element's atoms, and its marks are the means around their 10% and 90% points. Its count includes its share of the bonds, so a formally empty shell has one too.", "What a shell has below the lowest energy that is counted, as in the 2s bands of N, O and F, is left out, so its count can be short.", "In our tests against measurement (in arXiv:1505.05245 and arXiv:2007.11150), r²SCAN put the d states of Zn and Cd 1.6 to 3.2 eV too high.", "Energies are from the valence-band top, and states are counted down to −12 eV, or −17 for Rb 4p and Zn 3d. A shell may have gaps between its marks, so its centre is a mean and needn't be a level. Weight in a distant band can pull a mark far out, and the centre too.", "The shares of the highest filled and the lowest empty state are means over any states that are degenerate with them. Those within 0.3 eV can differ, since a flatter band nearby can outweigh that state.", "The empty d shell of Sr is projected on for the shares, and not for the counts.", "The d shell of Sr is wide enough to take in part of the neighbours' states, so its weight in the filled states can be too high.", "These states are calculated without spin–orbit coupling, which would split Rb 4p.", "The remaining notes are on the crystal's structure and ground state.", "The gap of a halide in r²SCAN is typically 25 to 35% too narrow, by our tests."], "caution": "Some of these results are doubtful; see the notes after them.", "structure": {"cell": {"a": 6.035, "c": 7.551}, "sites": [["Rb", "1a", 0, 0, 0], ["Rb", "2d", "1/3", "2/3", 0.3135], ["Sr", "1b", 0, 0, 0.5], ["Zn", "2d", "1/3", "2/3", 0.8481], ["F", "3e", 0.5, 0, 0], ["F", "6i", 0.178, 0.822, 0.6909]], "relaxed_in": "r²SCAN", "starting_structure": "a calculated one from the Alexandria database"}, "values": {"filled_shells": {"Rb 4p": {"electrons_per_atom": 6.0, "centre_eV": -8.0, "lower_mark_eV": -8.2, "upper_mark_eV": -7.7}, "Zn 3d": {"electrons_per_atom": 10.0, "centre_eV": -2.87, "lower_mark_eV": -4.2, "upper_mark_eV": -0.8}, "F 2p": {"electrons_per_atom": 5.8, "centre_eV": -2.08, "lower_mark_eV": -3.9, "upper_mark_eV": -1.1}}, "shares_within_0.3_eV_of_the_valence_band_top_percent": {"F 2p": 58, "Zn 3d": 39, "Sr 4d": 1, "the rest": 2}, "shares_within_0.3_eV_of_the_conduction_band_bottom_percent": {"F 2p": 4, "the rest": 96}, "shares_of_the_highest_filled_state_percent": {"F 2p": 61, "Zn 3d": 38, "the rest": 1}, "shares_of_the_lowest_empty_state_percent": {"F 2p": 3, "the rest": 97}}, "ground_state": {"method": "r²SCAN", "program": "our DFT code", "energy_above_hull_meV_per_atom": 32, "magnetic_order": "none"}, "notes_on_the_results": {"notes": ["The highest energy at which Rb 4p holds most of the states is −7.65 eV, and the next band begins 2.75 eV above that.", "The rest of the states lies in shells that aren't named, such as most elements' outer s, or in no orbital, as between the atoms. At the conduction-band bottom it is so large that the named shells are a poor description. Most metals' empty p shells aren't projected on, so their neighbours' counts and shares take in part of that weight."]}, "run_times": {"this_property": ["Our DFT code, r²SCAN single point with density of states, 2 runs (15 atoms, 100 k-points, 968-point k-mesh for the density of states): 16 to 24 s each on 16 vCPUs (Intel Xeon).", "Of these, the runs added for the analysis of the shells (methods run: r²SCAN) used 6.4 vCPU-minutes.", "Of these, the runs added for the analysis of the band edges (methods run: r²SCAN) used 4.3 vCPU-minutes.", "A calculation may also rest on runs that weren't added for it."]}}